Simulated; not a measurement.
{"material": "amorphous Hf₂Nb₂O₉ on 4H-SiC", "family": "amorphous insulators on GaN and silicon carbide", "design": {"channel": "4H-SiC", "host": "Hf", "guest": "Nb", "share": 0.5, "nitrogen": 0}, "what": "one cell of amorphous Hf₂Nb₂O₉", "formula": "Hf16Nb16O72", "method": "Quenched from the melt with the learned potential PET-MAD, which also gave the vibrations, and relaxed with its cell in r²SCAN (our DFT code). The gap with vibrations is from one snapshot, so its difference from the gap at rest is noisy. A gap is at Γ. It passes over one filled level for every 20 anions, and up to as many empty ones that are spread over fewer than ten atoms. The number of empty levels that are passed over is 1 in r²SCAN, 1 in HSE06, and in dielectric-dependent PBE0 1 at rest and 0 in the snapshot. So those four gaps may not all end on the same level. With no empty level passed over in each, and the same filled ones, the gaps would be 3.65, 4.70, 5.52 and 5.17 eV. Our DFT code is version 0.2.0, and VASP is version 6.6.1, in our patched build r10. PET-MAD gives forces in two ways, as the gradient of its energy and by a quicker direct prediction, which needn't agree with it. This cell was quenched with the gradient, and the glasses in the method's own check against measurements with the direct forces. The optical permittivity is from r²SCAN in VASP.", "check_against_measurements": {"summary": "Barriers for holes were compared with 18 photoemission values from three groups, mostly of simple oxides on GaN. A change of insulator within one group's values was 0.63 eV off, against 1.03 eV for predicting no change, but among the metal oxides alone it was hardly better than predicting no change. Barriers for electrons failed the same check (1.6 eV off, no better than no change), and oxynitrides, the interface's own dipole and the other properties are unchecked.", "properties": {"barrier for holes": {"bar": "missed, with an error in a change of 0.63 eV, where 0.5 was allowed and predicting no change gives 1.03", "least_change_taken_as_resolved": "0.65 eV"}}, "failed": {"barrier for electrons": "an error in a change of 1.63 eV, against a bar of 0.50 and 1.60 for predicting no change"}}, "known_limit": "Against 12 measured cases on GaN and SiC, ten of this method's conduction edges were within about 0.8 eV, as often high as low. MgO's was about 3 eV too low, and that of an oxide of Al and Ti 1.5 eV too high. So a change in the barrier for electrons between insulators was no better than predicting none.", "caveats": ["By our own rule, a cell is partly crystallised if its cations' strongest Bragg peak is over half a perfect crystal's. Glassy ones have 0.15 to 0.4 of it, and some lie between.", "The hybrid's gaps of these glasses can miss those of real films by about 2 eV either way. Silica's is 9.9 eV against a measured 8.9 (Afanas'ev and Stesmans, 2000), and MgO's barriers on GaN are 2.3 eV for holes and 0.1 for electrons, against a measured 1.2 and 2.8 (Supardan and colleagues, 2019)."], "quench_ps": 13.8, "partly_crystallised": false, "density_g_cm3": 5.933, "optical_permittivity_zz": 3.908, "gap_ev": {"r2scan": 3.826, "hse06": 4.888, "dielectric_dependent_pbe0": 5.712, "dielectric_dependent_pbe0_with_vibrations": 5.169}, "cations": {"Hf": {"anions_around": 6.188, "median_bond_angstrom": 2.088}, "Nb": {"anions_around": 5.188, "median_bond_angstrom": 1.932}}, "largest_force_left_ev_angstrom": 0.053, "structure_from_learned_potential": {"lattice_angstrom": [[11.534, 0.0, 0.0], [0.0, 11.534, 0.0], [0.0, 0.0, 11.534]], "sites_fractional": [["O", 0.9426, 0.2471, 0.0188], ["O", 0.9837, 0.6703, 0.8635], ["O", 0.6223, 0.0745, 0.6159], ["O", 0.3142, 0.806, 0.2024], ["O", 0.2941, 0.5742, 0.1767], ["O", 0.5968, 0.2005, 0.3039], ["O", 0.9851, 0.732, 0.4948], ["O", 0.0535, 0.7749, 0.2433], ["Nb", 0.207, 0.5113, 0.3003], ["O", 0.0694, 0.9488, 0.9483], ["Nb", 0.5655, 0.5623, 0.9105], ["O", 0.419, 0.3214, 0.038], ["O", 0.8081, 0.1334, 0.2427], ["Nb", 0.8773, 0.4209, 0.6738], ["Nb", 0.9904, 0.7094, 0.6633], ["O", 0.8745, 0.4574, 0.85], ["Hf", 0.3658, 0.6851, 0.0622], ["O", 0.0085, 0.8537, 0.7464], ["O", 0.7667, 0.2896, 0.5779], ["O", 0.6214, 0.7917, 0.575], ["Hf", 0.5252, 0.2657, 0.9055], ["Hf", 0.2746, 0.7354, 0.5278], ["Nb", 0.9342, 0.7716, 0.3489], ["O", 0.2613, 0.3984, 0.6306], ["O", 0.3953, 0.5704, 0.9224], ["O", 0.333, 0.9855, 0.3155], ["Hf", 0.8043, 0.3147, 0.9265], ["O", 0.2085, 0.7088, 0.9851], ["O", 0.4298, 0.7184, 0.3998], ["O", 0.5643, 0.8006, 0.2096], ["Hf", 0.4854, 0.5226, 0.4516], ["O", 0.7236, 0.9602, 0.1273], ["O", 0.8673, 0.4736, 0.4925], ["O", 0.1941, 0.1938, 0.5584], ["O", 0.6497, 0.5752, 0.5058], ["O", 0.83, 0.7238, 0.6711], ["Hf", 0.0251, 0.1707, 0.6409], ["O", 0.4632, 0.1032, 0.9073], ["O", 0.8974, 0.9242, 0.3526], ["Hf", 0.8542, 0.5927, 0.9631], ["O", 0.4979, 0.8926, 0.7463], ["O", 0.8876, 0.2672, 0.7654], ["O", 0.8415, 0.4022, 0.2889], ["Nb", 0.3007, 0.3188, 0.5022], ["Nb", 0.4447, 0.8455, 0.3041], ["Hf", 0.3577, 0.4996, 0.7388], ["Hf", 0.9641, 0.0943, 0.312], ["O", 0.3794, 0.5974, 0.5837], ["O", 0.2814, 0.9447, 0.8155], ["O", 0.4616, 0.3743, 0.5313], ["Nb", 0.1165, 0.5985, 0.9231], ["O", 0.5296, 0.9655, 0.3992], ["Nb", 0.6701, 0.1166, 0.1678], ["Nb", 0.6626, 0.8205, 0.0706], ["O", 0.0386, 0.4934, 0.2837], ["O", 0.3837, 0.1497, 0.4742], ["O", 0.6053, 0.4861, 0.3185], ["O", 0.219, 0.1566, 0.0292], ["O", 0.5514, 0.6629, 0.0433], ["O", 0.9886, 0.5476, 0.676], ["O", 0.0538, 0.024, 0.1646], ["O", 0.2029, 0.6245, 0.4073], ["Nb", 0.7451, 0.1668, 0.6703], ["Hf", 0.1728, 0.9085, 0.2593], ["O", 0.6315, 0.416, 0.9366], ["O", 0.3428, 0.2165, 0.2564], ["O", 0.023, 0.533, 0.0396], ["O", 0.3571, 0.9, 0.5583], ["O", 0.7954, 0.728, 0.0606], ["Hf", 0.5334, 0.9298, 0.5801], ["O", 0.524, 0.5911, 0.7507], ["O", 0.201, 0.5067, 0.8261], ["O", 0.1883, 0.8538, 0.4245], ["O", 0.9608, 0.18, 0.4626], ["O", 0.0747, 0.1221, 0.8153], ["O", 0.7074, 0.6381, 0.8646], ["O", 0.6735, 0.2155, 0.0406], ["Nb", 0.7536, 0.518, 0.3718], ["O", 0.1629, 0.3676, 0.4083], ["O", 0.3494, 0.441, 0.3646], ["Hf", 0.2402, 0.0275, 0.4958], ["O", 0.4413, 0.3613, 0.795], ["Nb", 0.2894, 0.2729, 0.1155], ["O", 0.1201, 0.0087, 0.6249], ["O", 0.6796, 0.2221, 0.8201], ["O", 0.8093, 0.6634, 0.3164], ["O", 0.3946, 0.8449, 0.9986], ["O", 0.0131, 0.3401, 0.5946], ["Nb", 0.4394, 0.9445, 0.8825], ["Hf", 0.9683, 0.3925, 0.1525], ["Nb", 0.1212, 0.959, 0.7921], ["Hf", 0.0571, 0.1065, 0.0095], ["O", 0.6072, 0.8858, 0.9396], ["Hf", 0.9847, 0.3531, 0.4172], ["O", 0.8236, 0.445, 0.0603], ["O", 0.1671, 0.7169, 0.6566], ["O", 0.1293, 0.0496, 0.364], ["O", 0.1727, 0.3785, 0.138], ["O", 0.0083, 0.2571, 0.2564], ["Hf", 0.6734, 0.6534, 0.6653], ["O", 0.8751, 0.0743, 0.6545], ["Nb", 0.4622, 0.1169, 0.3257], ["O", 0.5126, 0.043, 0.1805], ["O", 0.7356, 0.4888, 0.684]]}, "structure_after_r2scan": {"lattice_angstrom": [[11.453, 0.153, 0.128], [0.153, 11.422, 0.169], [0.128, 0.169, 11.761]], "sites_fractional": [["O", 0.9425, 0.2398, 0.0166], ["O", 0.9858, 0.6671, 0.8602], ["O", 0.622, 0.0766, 0.6173], ["O", 0.3219, 0.8085, 0.2057], ["O", 0.2888, 0.5726, 0.1811], ["O", 0.5944, 0.2007, 0.2928], ["O", 0.9797, 0.7414, 0.5042], ["O", 0.0575, 0.7788, 0.2568], ["Nb", 0.2061, 0.5184, 0.3113], ["O", 0.0668, 0.9434, 0.9462], ["Nb", 0.5598, 0.5618, 0.9132], ["O", 0.4149, 0.3143, 0.0297], ["O", 0.8119, 0.132, 0.2313], ["Nb", 0.8794, 0.4222, 0.6726], ["Nb", 0.9861, 0.7131, 0.6687], ["O", 0.8734, 0.4547, 0.8461], ["Hf", 0.3611, 0.689, 0.0663], ["O", 0.0022, 0.8564, 0.7483], ["O", 0.7686, 0.2914, 0.5797], ["O", 0.6281, 0.7957, 0.5679], ["Hf", 0.5261, 0.2612, 0.9016], ["Hf", 0.2746, 0.7376, 0.5324], ["Nb", 0.9334, 0.7793, 0.3585], ["O", 0.2615, 0.4022, 0.6319], ["O", 0.3915, 0.5725, 0.9297], ["O", 0.3361, 0.9864, 0.3179], ["Hf", 0.8064, 0.3103, 0.9249], ["O", 0.204, 0.711, 0.9897], ["O", 0.4328, 0.7171, 0.4012], ["O", 0.572, 0.7953, 0.2108], ["Hf", 0.4881, 0.5233, 0.4538], ["O", 0.7249, 0.955, 0.1198], ["O", 0.8687, 0.479, 0.4915], ["O", 0.1966, 0.1946, 0.5599], ["O", 0.6478, 0.5785, 0.5091], ["O", 0.8249, 0.723, 0.6832], ["Hf", 0.0243, 0.17, 0.6422], ["O", 0.4626, 0.1003, 0.8935], ["O", 0.8927, 0.9332, 0.3594], ["Hf", 0.8513, 0.5883, 0.9553], ["O", 0.5017, 0.8838, 0.7427], ["O", 0.8914, 0.2658, 0.762], ["O", 0.8437, 0.4134, 0.2898], ["Nb", 0.3041, 0.3217, 0.5073], ["Nb", 0.4537, 0.8469, 0.306], ["Hf", 0.3558, 0.5011, 0.7394], ["Hf", 0.9651, 0.0982, 0.3144], ["O", 0.3827, 0.5979, 0.5864], ["O", 0.2817, 0.9387, 0.8114], ["O", 0.4652, 0.3694, 0.5327], ["Nb", 0.1181, 0.5992, 0.928], ["O", 0.5332, 0.9635, 0.3991], ["Nb", 0.6729, 0.1115, 0.1638], ["Nb", 0.6617, 0.8166, 0.0666], ["O", 0.0444, 0.4931, 0.2775], ["O", 0.3859, 0.1485, 0.4698], ["O", 0.6078, 0.4939, 0.3233], ["O", 0.2236, 0.1419, 0.0283], ["O", 0.5471, 0.6633, 0.0435], ["O", 0.9885, 0.5473, 0.6739], ["O", 0.0576, 0.0227, 0.1675], ["O", 0.1986, 0.6282, 0.4175], ["Nb", 0.7439, 0.1663, 0.6709], ["Hf", 0.1777, 0.9101, 0.2644], ["O", 0.629, 0.4121, 0.9341], ["O", 0.3386, 0.2192, 0.2504], ["O", 0.0167, 0.5364, 0.0401], ["O", 0.3583, 0.8999, 0.5589], ["O", 0.795, 0.7223, 0.055], ["Hf", 0.5349, 0.9336, 0.5784], ["O", 0.5187, 0.5955, 0.7557], ["O", 0.2022, 0.5047, 0.8324], ["O", 0.1897, 0.8567, 0.4288], ["O", 0.9606, 0.1813, 0.4617], ["O", 0.0775, 0.1197, 0.8122], ["O", 0.7014, 0.6377, 0.8655], ["O", 0.6718, 0.2086, 0.0351], ["Nb", 0.7547, 0.5271, 0.3759], ["O", 0.1643, 0.3692, 0.4101], ["O", 0.3513, 0.4451, 0.3735], ["Hf", 0.2403, 0.029, 0.4946], ["O", 0.443, 0.3619, 0.7925], ["Nb", 0.2837, 0.2653, 0.1063], ["O", 0.1208, 0.0072, 0.6251], ["O", 0.6839, 0.2193, 0.8202], ["O", 0.8103, 0.6751, 0.3226], ["O", 0.3901, 0.8485, 0.9975], ["O", 0.0127, 0.3403, 0.5894], ["Nb", 0.4403, 0.9406, 0.8753], ["Hf", 0.9673, 0.3937, 0.1506], ["Nb", 0.12, 0.9552, 0.7912], ["Hf", 0.0594, 0.0984, 0.0101], ["O", 0.6058, 0.8846, 0.937], ["Hf", 0.9854, 0.3549, 0.4151], ["O", 0.8216, 0.4393, 0.0547], ["O", 0.1671, 0.7178, 0.6614], ["O", 0.1311, 0.0537, 0.3629], ["O", 0.1612, 0.3692, 0.1134], ["O", 0.0089, 0.2598, 0.2577], ["Hf", 0.6675, 0.655, 0.6668], ["O", 0.8765, 0.0724, 0.655], ["Nb", 0.4593, 0.1199, 0.3206], ["O", 0.5154, 0.0354, 0.1856], ["O", 0.7339, 0.4898, 0.6842]]}, "run_times": ["r²SCAN and HSE06 on the channel's crystal in our DFT code (8 atoms): 8 s on 16 vCPUs (Intel Xeon).", "melt and quench of the insulator on the channel with PET-MAD, 10 runs (271 atoms): 576 to 1,947 s each on 16 vCPUs (AMD EPYC, Intel Xeon).", "r²SCAN relaxation of the stack in our DFT code, 10 runs (367 atoms): 253 to 1,104 s each on 16 vCPUs (AMD EPYC, Intel Xeon).", "melt, quench and vibrations of the glass with PET-MAD, on its energy's gradient, 6 runs (104 atoms): 3,554 to 3,708 s each on 4 vCPUs (AMD EPYC).", "r²SCAN relaxation of the glass in our DFT code, 6 runs (104 atoms): 164 to 990 s each on 16 vCPUs (AMD EPYC, Intel Xeon).", "levels of the glass in our DFT code, once with HSE06 and twice with dielectric-dependent PBE0, 6 runs (104 atoms): 339 to 436 s each on 16 vCPUs (AMD EPYC)."]}